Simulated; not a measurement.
{"formula": "Ba2TbNbO6", "space_group": "I4/m", "property": "the electronic and static permittivities, Born charges and optical vibrations at Γ", "method": {"name": "the dielectric response, starting from the crystal as relaxed in PBE", "program": "our DFT code", "run_in": "PBE", "as_run": ["Our DFT code calculated the response to a field and the vibrations at Γ by perturbation theory in PBE, for the relaxed crystal."], "by_quantity": ["birefringence: PBE, of the electrons alone, at long wavelengths; in size", "refractive index: PBE, of the electrons alone, at long wavelengths"], "in_general": "Perturbation theory gives the electronic permittivity and, except in most magnets, the Born charges. Where it can't take the ground state's functional, another stands in. Harmonic vibrations give the ions' part. Against measurements, r²SCAN's electronic permittivity was typically 5% off (HSE06's 2%), at worst 31% high or 66% low, and the top frequency 3%. Across 120 crystals, r²SCAN's static permittivity was typically 4% off below 20, and 21% above. Our DFT code gives the electrons' response and force constants. A repeat uses VASP. Our own scripts take slopes where runs give only forces or Berry phases, impose symmetry and sum rules, find the modes, and apply Gonze and Lee's formulas.", "caveats": ["Our PAW files hold the 4f electrons of Tb in the core, as those of a trivalent ion, so its 4f moments and levels are left out unless a method treats that shell by name."]}, "notes": ["Our DFT code calculated the response to a field and the vibrations at Γ by perturbation theory in PBE, for the relaxed crystal."], "caution": "Some of these results are doubtful; see the notes after them.", "values": {"electronic_permittivity": 4.83, "static_permittivity": 55.5, "refractive_index": 2.198, "birefringence": 0.019, "lowest_optical_vibration_at_Γ_in_cm⁻¹": -13, "highest_vibration_at_Γ_without_the_longitudinal_shift_in_cm⁻¹": 759, "highest_vibration_at_Γ_with_the_longitudinal_shift_in_cm⁻¹": 759}, "structure": {"cell": {"a": 6.007, "c": 8.576}, "sites": [["Ba", "4d", 0, 0.5, 0.25], ["Tb", "2a", 0, 0, 0], ["Nb", "2b", 0, 0, 0.5], ["O", "4e", 0, 0, 0.2651], ["O", "8h", 0.2302, 0.3012, 0]], "relaxed_in": "PBE", "starting_structure": "a measured one from the Crystallography Open Database"}, "notes_on_the_results": {"notes": ["Electronic permittivity ε∞, with the ions held: 4.80 in the plane of a and b and 4.89 along c, with a mean of 4.83. Well below the gap and above the vibrations, the mean gives a refractive index of 2.198, and the birefringence is 0.019, with the higher index for a field along c.", "Born charges in e, as means over directions: Ba +2.74, Tb +4.95, Nb +6.88, O1 −2.88 (principal values −4.79, −1.92 and −1.92), O2 −2.89 (principal values −4.74, −2.00 and −1.92).", "Static permittivity, with the ions free and the cell held: 58.9 in the plane of a and b and 48.6 along c, with a mean of 55.5. Of the 50.7 that the ions add to the mean, 20.0 comes from the vibration at 90 cm⁻¹ (kinetic energy 49% Ba and 36% O), 11.4 from that at 149 cm⁻¹ (54% Tb and 39% O) and 7.25 from that at 157 cm⁻¹ (52% Tb and 46% O). No mean frequency of the polar vibrations is given, since the lowest vibration came out imaginary.", "Optical vibrations at Γ, without the longitudinal shift, run from 13i to 759 cm⁻¹, and number 27. The lowest one's kinetic energy is 94% O, and the highest one's 100% O. With the field that a long polar wave brings, the polar vibrations reach 658 cm⁻¹ at most, so the highest frequency is still the 759 of one that isn't polar.", "The lowest frequency is too near zero to tell whether the crystal would distort, since for such a vibration a real one under 31 cm⁻¹ can't be told from an imaginary one.", "By site, the lowest vibration's kinetic energy is 51% O1 and 43% O2."], "on_the_method": {"caveats": ["No mean frequency of the polar vibrations is given, since the lowest vibration came out imaginary.", "The lowest frequency is too near zero to tell whether the crystal would distort, since for such a vibration a real one under 31 cm⁻¹ can't be told from an imaginary one."]}}, "run_times": {"this_calculation": ["Our DFT code, PBE DFPT Γ-point phonons, permittivity and Born charges with their ground state (10 atoms, 4×4×4 k-mesh, 4×4×4 k-mesh for the field's response in a reduced basis, 288-point k-mesh for the sum of the electric susceptibility): 2.1 min on 4 vCPUs (AMD EPYC)."]}}